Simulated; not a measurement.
{"formula": "TiV2C", "space_group": "Cmcm", "property": "orbital make-up of the electronic states", "method": {"name": "r²SCAN, with Löwdin's projections of the states", "program": "our DFT code", "known_error": "In our tests on 61 crystals, our DFT code and VASP agreed within 0.05 eV on a centre and 1 point on a share nine times in ten, but another choice of orbitals often changes a share by 10 to 60% of itself, and typically moves a centre by 0.1 eV, or by 0.3 for an early metal's d and 0.7 for a metal's p."}, "notes": ["Our DFT code projects the states on free atoms' orbitals, made orthogonal by Löwdin's method, and our own script averages over energy, so counts and shares are approximate.", "A shell's centre is the mean energy of the middle 80% of its filled states, over all its element's atoms, and its marks are the means around their 10% and 90% points. Its count includes its share of the bonds, so a formally empty shell has one too.", "Energies are from the Fermi level, and states are counted down to −17 eV. A shell may have gaps between its marks, so its centre is a mean and needn't be a level. Weight in a distant band can pull a mark far out, and the centre too.", "Densities of states are of both spins, and are converged to about 5%, except beside narrow peaks and in dips. Those at the Fermi level are averaged over about 0.1 eV, so beside a steep edge they take in its tail.", "The rest of the states lies in shells that aren't named, such as most elements' outer s, or in no orbital, as between the atoms. Most metals' empty p shells aren't projected on, so their neighbours' counts and shares take in part of that weight."], "values": {"filled_shells": {"Ti 3d": {"electrons_per_atom": 2.9, "centre_eV": -1.55, "lower_mark_eV": -4.4, "upper_mark_eV": -0.4}, "V 3d": {"electrons_per_atom": 3.9, "centre_eV": -1.71, "lower_mark_eV": -4.7, "upper_mark_eV": -0.4}, "C 2p": {"electrons_per_atom": 3.5, "centre_eV": -3.96, "lower_mark_eV": -5.3, "upper_mark_eV": -1.7}}, "states_at_the_fermi_level_per_eV_per_atom": 0.69, "mean_states_per_eV_per_atom_in_ranges_from_the_fermi_level": {"−1.5 to 0 eV": 1.08, "−0.3 to 0 eV": 0.64, "0 to 0.3 eV": 0.64, "0 to 1.5 eV": 0.56}, "shares_at_the_fermi_level_percent": {"V 3d": 71, "Ti 3d": 21, "C 2p": 3, "the rest": 5}, "states_at_the_fermi_level_per_eV_per_atom_of_its_element": {"Ti 3d": 0.58, "V 3d": 0.97, "C 2p": 0.087}}, "structure": {"cell": {"a": 3.068, "b": 8.719, "c": 6.847}, "sites": [["Ti", "4c", 0, 0.0519, 0.25], ["V", "8f", 0, 0.3477, 0.0565], ["C", "4c", 0, 0.7631, 0.25]], "relaxed_in": "r²SCAN", "starting_structure": "a calculated one from the Alexandria database"}, "ground_state": {"method": "r²SCAN", "program": "our DFT code", "energy_above_hull_meV_per_atom": 85, "magnetic_order": "none"}, "notes_on_the_results": {"notes": ["Within 1.5 eV of the Fermi level the density of states, per eV and atom and averaged over about 0.1 eV, is highest (1.53) at −0.50 eV. It stays above half of that from −2.28 to −0.28 eV, which reaches beyond those 1.5 eV. Within 1.5 eV of the Fermi level it is lowest (0.36) at +0.65 eV."]}, "run_times": {"this_property": ["Our DFT code, r²SCAN single point with density of states (8 atoms, 720 k-points, 5,290-point k-mesh for the density of states): 21 s on 16 vCPUs (AMD EPYC)."]}}